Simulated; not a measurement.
{"formula": "Li2CrV3O8", "space_group": "C2/c", "property": "Bader charges", "method": {"name": "r²SCAN+U (U = 1 eV on Cr and 1 eV on V), with Bader's analysis of the density", "program": "our DFT code", "known_error": "In our tests on over 100 crystals, our DFT code's and VASP's mean charges of an element differed by 0.01 e in the median, and by about 0.3 e at most, in perchlorates, where our DFT code's match a calculation with all the electrons."}, "notes": ["Sites are numbered by element in the order of the structure's list, and are given only where an element's atoms differ by 0.05 e or more.", "A Bader charge is not an oxidation state: in a salt it's usually smaller, and in an alloy it also counts how the atoms share the space.", "Our own script averages the atoms' charges, and gives any maximum of the density on a bond between two like atoms of a non-metal or metalloid to those atoms.", "The remaining notes are on the crystal's structure and ground state.", "In our tests on oxides, the gap in r²SCAN with a U missed measured ones by 0.5 eV on average, and was about as often too wide as too narrow.", "r²SCAN+U can choose the wrong magnetic order, or give one to a crystal that really has none."], "structure": {"cell": {"a": 10.05, "b": 5.956, "c": 9.904, "beta": 107.59}, "sites": [["Li", "8f", 0.1857, 0.2499, 0.3109], ["Cr", "4c", 0.25, 0.25, 0], ["V", "4a", 0, 0, 0], ["V", "4b", 0, 0.5, 0], ["V", "4e", 0, 0.7589, 0.25], ["O", "8f", 0.1071, 0.2579, 0.6225], ["O", "8f", 0.1119, 0.2511, 0.1065], ["O", "8f", 0.1174, 0.4767, 0.8841], ["O", "8f", 0.1208, 0.0267, 0.8772]], "relaxed_in": "r²SCAN+U (U = 1 eV on Cr and 1 eV on V)", "starting_structure": "a calculated one from the Materials Project"}, "values": {"mean_charges_e": {"Li": 0.9, "Cr": 1.84, "V": 2.11, "O": -1.25}, "charges_of_unlike_sites_e": {"V1": 2.0, "V2": 2.2, "V3": 2.14}, "mean_basin_volumes_Å3": {"Li": 3.1, "Cr": 7.7, "V": 7.1, "O": 13.2}}, "ground_state": {"method": "r²SCAN+U", "program": "our DFT code", "energy_above_hull_meV_per_atom": 22, "magnetic_order": "ferrimagnetic"}, "run_times": {"this_property": ["Our DFT code, r²SCAN+U single point with Bader charges (28 atoms, 192 k-points, spin-polarised): 71 s on 16 vCPUs (Intel Xeon)."]}}